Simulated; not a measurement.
{"formula": "YSb5O12", "space_group": "R-3m", "property": "refractive index and optical absorption", "method": {"name": "r²SCAN by independent particles, moved to HSE06's gap, without excitons, local fields, phonons or spin–orbit coupling", "program": "dft", "known_error": "In our tests on 54 crystals with direct gaps over 1.2 eV, it missed the refractive index measured below the gap by 3% on average, while Abbe numbers were about a quarter too high, and absorption near the edge was often only half the measured."}, "notes": ["If p, d or f levels of Sb form a band edge, spin–orbit coupling mixes them, which can brighten a weak or forbidden transition, though not one that parity forbids.", "Coordinates of k are in the reciprocal axes of the conventional cell.", "The remaining notes are on the crystal's structure and ground state.", "The gap in r²SCAN is typically 20 to 30% too narrow, by our tests."], "values": {"refractive_index_at_long_wavelengths": 2.0, "electronic_permittivity": 4.0, "refractive_index_at_589_nm": 2.05, "birefringence_at_long_wavelengths": 0.005, "birefringence_at_589_nm": 0.0, "abbe_number": 30, "onset_of_direct_absorption_at_1_per_μm_eV": 4.93, "onset_above_band_gap_eV": 0.26, "onset_of_direct_absorption_at_10_per_μm_eV": 4.93, "direct_absorption_at_589_nm_per_μm": 0, "efficiency_of_an_ideal_solar_cell_0.5_μm_thick_by_direct_absorption_percent": 0.0}, "structure": {"cell": {"a": 7.274, "c": 15.963}, "sites": [["Y", "3a", 0, 0, 0], ["Sb", "6c", 0, 0, 0.3539], ["Sb", "9d", 0.5, 0, 0.5], ["O", "18h", 0.1236, 0.8764, 0.1305], ["O", "18h", 0.1323, 0.8677, 0.7131]], "relaxed_in": "r²SCAN", "starting_structure": "a guess, made by putting other elements into another crystal's structure, and relaxing or resizing it with learned potentials"}, "ground_state": {"method": "r²SCAN", "program": "dft", "energy_above_hull_meV_per_atom": 39, "magnetic_order": "none"}, "notes_on_the_results": {"notes": ["Every transition is moved up by 0.82 eV, which makes the least direct gap 4.93 eV, as in HSE06. The band gap in HSE06 is 4.67 eV, and without phonons nothing is absorbed between the two.", "The transition across r²SCAN's least direct gap, at a point near k = (0.36, 0.19, 0.24), is weak: its Kane energy 2|p|²/m is 0.64 eV, as a mean over polarisations (0.80 across c and 0.32 along c). The first transition at that point whose mean Kane energy is 1 eV or more lies 0.05 eV higher. But absorption is strong just above that gap, so the transition across the least direct gap doesn't describe the edge.", "Up to 12 eV, the mean ε₂, smoothed, has peaks of 3.2 at 5.1 eV, 4.9 at 8.3 eV and 5.0 at 8.9 eV.", "The onsets share the error of HSE06's gap. In our tests on crystals other than halides to which it gave 4 to 6 eV, HSE06 missed 14 measured band gaps by 0.4 eV on average, nearly always too narrow, and 28 edges of absorption by as much, either way."]}, "run_times": {"this_property": ["HSE06 single point with band energies (18 atoms, 3×3×3 k-mesh, bands at 5 k-points): 27 s on 16 vCPUs (AMD EPYC).", "r²SCAN single point with independent-particle optics, 2 runs (18 atoms, 4×4×4 k-mesh): 12 s (1 k-point for the optics, 36 empty bands) and 3.7 min (59 empty bands) on 4 vCPUs (AMD EPYC).", "Together these used 23 vCPU-minutes."]}}